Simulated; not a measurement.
{"formula": "Sr2Ti6O13", "space_group": "C2/m", "property": "band gap", "method": {"name": "HSE06, without phonons or spin–orbit coupling", "program": "dft", "known_error": "In our tests on seven magnetic oxides of Ti or V, HSE06's gap was 0.9 to 2.2 eV wider than the measured one."}, "notes": ["Whether the gap is direct is judged in the zone of the magnetic cell, which is twice as large as the crystal's primitive cell and folds its bands.", "HSE06 can hold up moments and open a false gap in a compound that is really a metal, as many with one d electron or a mixed valence are.", "The remaining notes are on the crystal's structure and ground state.", "r²SCAN+U can choose the wrong magnetic order, or give one to a crystal that really has none.", "A U can give moments to a compound with one d electron that really has none, as it does the metal SrVO₃, and VO₂, whose ions really pair."], "values": {"band_gap_eV": 1.39, "gap_type": "indirect", "least_direct_gap_eV": 1.46, "sizes_of_the_largest_moments_within_atomic_spheres_μB": {"Ti": 0.48}}, "structure": {"cell": {"a": 14.824, "b": 3.894, "c": 9.111, "beta": 98.34}, "sites": [["Sr", "4i", 0.4514, 0, 0.2213], ["Ti", "4i", 0.1209, 0, 0.0982], ["Ti", "4i", 0.1644, 0, 0.4435], ["Ti", "4i", 0.2446, 0, 0.7745], ["O", "2a", 0, 0, 0], ["O", "4i", 0.0647, 0, 0.2996], ["O", "4i", 0.1249, 0, 0.6205], ["O", "4i", 0.1656, 0, 0.9153], ["O", "4i", 0.2362, 0, 0.2494], ["O", "4i", 0.3006, 0, 0.5692], ["O", "4i", 0.376, 0, 0.8862]], "relaxed_in": "r²SCAN+U (U = 1.4 eV on Ti)", "starting_structure": "a measured one from the Crystallography Open Database"}, "ground_state": {"method": "r²SCAN+U", "program": "dft", "energy_above_hull_meV_per_atom": 14, "band_gap_eV": 0.8, "magnetic_order": "antiferromagnetic"}, "run_times": {"this_property": ["HSE06 single point with band energies (42 atoms, 18 k-points, bands at 5 k-points, spin-polarised): 17 min on 32 vCPUs (AMD EPYC)."]}}